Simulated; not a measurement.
{"film": "amorphous In–Zn oxide (In:Zn = 1:3)", "defect": "one H in an oxygen vacancy", "method": "Plane-wave PAW DFT in VASP 6.6.1, with the potentials In_d, Ga_d_GW, Zn, O and H, at 450 eV, in a periodic amorphous cell of about 72 metal atoms, made self-consistent at the one k-point (¼, ¼, ¼). Each run begins with a rough one in PBEsol, which in a charged cell gives a BRMIX warning, as it starts from neutral atoms. Every run is a single point at a structure that r²SCAN relaxed in our DFT code, in a cell that a learned potential had quenched. A defect's structure is a minimum from a search about one site. It needn't be the lowest there, nor its charge the stable one. The cell has one defect for about 100 O, and a uniform background cancels any charge. Its O are matched to the perfect film's by the least movement, which also names any vacant site, and a distance from the defect is from the nearest of that site and its H. r²SCAN and LAK are meta-GGAs, and HSE06 is a screened hybrid. A hyperfine coupling, as ESR or ENDOR sees it, is between the cell's one unpaired electron and a nucleus, with the atoms at rest, scalar relativity and no spin–orbit coupling. It has an isotropic (Fermi contact) part and a dipolar one, and its principal values include both. The core's polarisation is included for O, and left out for the metals. The nuclear g-factors are 5.586 for ¹H, −0.758 for ¹⁷O, 1.231 for ¹¹⁵In, 1.344 for ⁶⁹Ga and 0.350 for ⁶⁷Zn, from PySCF's table. An atom's spin is that within its own sphere, so the atoms' spins add up to less than one, and H's small sphere holds only about 37% of a neutral H atom's. The spread is the share of the atoms over which the spin lies, by the participation ratio of their spins' sizes. The pattern's standard deviation is that in field of all the ESR lines together, resolved splittings included, from the couplings of all the cell's In, Ga and H, taken as those isotopes, over all directions, at a g of 2 and in a much greater field. It isn't one line's width, and where one nucleus gives most of it, ESR may see separate lines. In, Ga and Zn count as bonded to O within 2.65, 2.35 and 2.5 Å, and to H within 2.45, 2.2 and 2.25, and H to O within 1.3.", "film's_making": "The film is modelled by 7 cubic, periodic and stoichiometric cells of 153 atoms, with no surface and no hydrogen of their own. A learned potential cooled each from a melt, at 30 K/ps from 1,900 to 700 K, at no pressure. Most compositions were cooled more slowly, but those like this one then tend to crystallise. 3 more of this film's cells were dropped for beginning to crystallise. r²SCAN relaxed the cells to zero pressure, though a cube keeps a shear stress of about 1 GPa, and aged them: it put a vacancy (neutral, and +2) or a proton at each O, or a hydride beside each metal atom, relaxed, undid that and relaxed again, and kept any form that was over 0.04 eV lower with no O–O or metal–metal bond. A wider search can still find lower ones. A sputtered or ALD film isn't made so, and its structure may differ.", "known_errors": "Such a form is almost never the stable one, and many sites have none. Of about 2,100, 99% lay over the mean of the two neighbouring charges in HSE06, and a neutral H atom by 1.7 to 3.2 eV. In eight small radicals in r²SCAN, each element's largest principal values were on average within 3% of those of PySCF with all electrons. In another, whose spin lies in a p orbital of O, r²SCAN's isotropic part there was 50% too large, and HSE06's 4%. At a Zn with spin in its d shell, the core's term that is left out can exceed the isotropic coupling. In six defects' cells in r²SCAN, four k-points moved the largest isotropic coupling by at most 3%, though in three the gap closed, so a larger cell, which wasn't tried, might not hold the electron so. LAK's and HSE06's values are at r²SCAN's structure, and would differ at their own. No second code has repeated a film.", "lab_check": "Against the largest principal values at ten nuclei, of interstitial Zn in ZnSe, H in CaF₂, muonium in MgO and the radicals ZnH, GaO and InO, HSE06's median miss was 5%, with eight within 30%, which passes our bars of 15% and three quarters. r²SCAN's was 5%, and LAK's 6%. But the only Ga and In among them, in GaO and InO, were 46 and 68% too small in HSE06, 30 and 44% in r²SCAN, and 10 and 12% in LAK. We found no measured coupling of a vacancy, or in a film.", "series": "Hyperfine couplings: single H atoms in oxygen vacancies in amorphous In–Zn oxide (In:Zn = 1:3)", "cell": {"name": "cell 6, site 74", "atoms_with_no_defect": "In18 Zn54 O81", "side_Å": 12.46, "film's_density_g/cm³": 6.03}, "charge": "0", "hydrogen_is": "H on metal", "metals_about_the_vacant_site_in_the_perfect_film": "In2Zn2", "atoms_within_4_Å_of_the_defect_or_described_below,_by_their_numbers_in_this_cell,_xyz_in_Å": "the vacant site: -0.12 -0.48 0.46; H 152: 0.00 0.00 0.00; Zn 68: 1.56 0.23 -0.46; In 12: -2.21 -0.80 0.75; In 9: 0.61 -2.74 0.44; O 138: 2.29 -1.30 0.69; O 92: -1.51 -2.75 0.58; O 123: -2.35 -0.58 -1.37; Zn 51: 1.89 -1.07 2.61; Zn 45: -1.31 -0.13 3.30; Zn 48: -2.08 1.22 -1.97; O 84: 2.07 0.39 -2.35; Zn 65: -1.19 -1.99 -2.19; O 127: 0.68 -2.68 2.63; O 78: 2.68 1.85 -0.18; O 150: 0.48 -3.00 -1.63; O 133: 0.61 -0.04 3.77; Zn 21: 1.62 3.28 0.53; Zn 34: 0.63 0.42 -3.66; O 128: -0.63 1.76 -3.24; O 104: -1.60 1.74 3.21; O 144: -0.35 -1.24 -3.78; O 87: -4.32 -1.04 0.69", "electrons": "one more than O²⁻, OH⁻, H⁻ and H₂ need", "spin's_spread": {"r²SCAN": 0.047, "LAK": 0.043, "HSE06": 0.038}, "atom_with_the_most_spin_in_its_sphere": {"r²SCAN": "In 12", "LAK": "In 12", "HSE06": "In 12"}, "nuclei,_which_are_any_H_and_the_atoms_with_the_most_spin_or_contact_density": [{"nucleus": "¹H of atom 152", "neighbours_(and_how_many_O_each_metal_has)": "Zn at 1.65 Å (3 O); nearest O at 2.73 and 2.78 Å", "spin_in_s,_p_and_d": {"r²SCAN": "0.029 0.001 0.000", "LAK": "0.026 0.001 0.000", "HSE06": "0.027 0.001 0.000"}, "isotropic_coupling_MHz": {"r²SCAN": 111, "LAK": 100, "HSE06": 102}, "principal_values_MHz": {"r²SCAN": [108, 108, 117], "LAK": [97, 97, 106], "HSE06": [98, 99, 109]}}, {"nucleus": "¹¹⁵In of atom 12", "neighbours": "O at 2.08, 2.13 and 2.13 Å; nearest metal Zn at 2.78 Å", "from_the_defect_Å": 2.13, "in_the_perfect_film": "O at 2.10, 2.11, 2.12, 2.13 and 2.24 Å; nearest metal Zn at 2.89 Å", "moved_from_there_Å": 0.13, "spin_in_s,_p_and_d": {"r²SCAN": "0.139 0.097 -0.003", "LAK": "0.152 0.108 -0.008", "HSE06": "0.168 0.100 0.000"}, "isotropic_coupling_MHz": {"r²SCAN": 4385, "LAK": 4713, "HSE06": 4742}, "principal_values_MHz": {"r²SCAN": [4287, 4292, 4576], "LAK": [4604, 4611, 4924], "HSE06": [4634, 4640, 4953]}}, {"nucleus": "¹⁷O of atom 87", "neighbours_(and_how_many_O_each_metal_has)": "Zn at 1.94 Å (4 O), Zn at 1.98 Å (4 O), Zn at 2.08 Å (4 O), In at 2.13 Å (3 O)", "from_the_defect_Å": 4.25, "in_the_perfect_film": "Zn at 1.93 Å (4 O), Zn at 1.96 Å (4 O), Zn at 2.05 Å (4 O), In at 2.12 Å (5 O)", "moved_from_there_Å": 0.14, "spin_in_s,_p_and_d": {"r²SCAN": "0.004 0.062 0.000", "LAK": "0.005 0.065 0.000", "HSE06": "0.005 0.061 0.000"}, "isotropic_coupling_MHz": {"r²SCAN": -37.9, "LAK": -40.1, "HSE06": -39.4}, "principal_values_MHz": {"r²SCAN": [-25.6, -25.9, -62.3], "LAK": [-28.3, -28.4, -63.7], "HSE06": [-27.0, -27.4, -63.8]}}, {"nucleus": "¹⁷O of atom 104", "neighbours_(and_how_many_O_each_metal_has)": "Zn at 1.90 Å (3 O), Zn at 1.96 Å (4 O), Zn at 1.97 Å (4 O), Zn at 2.19 Å (5 O)", "from_the_defect_Å": 3.84, "in_the_perfect_film": "Zn at 1.94 Å (4 O), Zn at 1.96 Å (4 O), In at 2.10 Å (5 O), Zn at 2.15 Å (4 O)", "moved_from_there_Å": 1.64, "spin_in_s,_p_and_d": {"r²SCAN": "0.004 0.063 0.000", "LAK": "0.004 0.065 0.000", "HSE06": "0.004 0.057 0.000"}, "isotropic_coupling_MHz": {"r²SCAN": -32.2, "LAK": -36.4, "HSE06": -31.8}, "principal_values_MHz": {"r²SCAN": [-19.9, -20.2, -56.4], "LAK": [-24.7, -25.0, -59.5], "HSE06": [-20.3, -20.6, -54.6]}}, {"nucleus": "⁶⁷Zn of atom 45", "neighbours": "O at 1.90, 1.96 and 1.97 Å; nearest metal Zn at 2.73 Å", "from_the_defect_Å": 3.1, "in_the_perfect_film": "O at 1.94, 1.94, 1.98 and 1.99 Å; nearest metal Zn at 2.67 Å", "moved_from_there_Å": 1.72, "spin_in_s,_p_and_d": {"r²SCAN": "0.005 0.025 0.027", "LAK": "0.004 0.026 0.026", "HSE06": "0.008 0.027 0.023"}, "isotropic_coupling_MHz": {"r²SCAN": 21.5, "LAK": 15.0, "HSE06": 31.4}, "principal_values_MHz": {"r²SCAN": [10.8, 18.1, 35.6], "LAK": [3.9, 10.8, 30.4], "HSE06": [21.2, 27.4, 45.8]}}, {"nucleus": "⁶⁷Zn of atom 68", "neighbours": "O at 1.96, 1.99 and 2.05 Å; H at 1.65 Å; nearest metal Zn at 3.02 Å", "from_the_defect_Å": 1.65, "in_the_perfect_film": "O at 1.96, 2.00, 2.01 and 2.04 Å; nearest metal Zn at 3.03 Å", "moved_from_there_Å": 0.17, "spin_in_s,_p_and_d": {"r²SCAN": "0.012 0.016 0.007", "LAK": "0.013 0.016 0.006", "HSE06": "0.012 0.015 0.005"}, "isotropic_coupling_MHz": {"r²SCAN": 52.0, "LAK": 52.7, "HSE06": 52.0}, "principal_values_MHz": {"r²SCAN": [47.8, 49.2, 59.0], "LAK": [48.7, 50.0, 59.4], "HSE06": [48.4, 49.2, 58.3]}}, {"nucleus": "¹¹⁵In of atom 9", "neighbours": "O at 2.09, 2.12, 2.14, 2.19 and 2.23 Å; nearest metal Zn at 2.98 Å", "from_the_defect_Å": 2.37, "in_the_perfect_film": "O at 2.10, 2.13, 2.20, 2.25, 2.34 and 2.37 Å; nearest metal Zn at 2.99 Å", "moved_from_there_Å": 0.29, "spin_in_s,_p_and_d": {"r²SCAN": "-0.001 -0.001 0.000", "LAK": "-0.001 -0.001 0.000", "HSE06": "-0.001 -0.001 0.000"}, "isotropic_coupling_MHz": {"r²SCAN": -19.9, "LAK": -20.8, "HSE06": -20.2}, "principal_values_MHz": {"r²SCAN": [-19.4, -19.8, -20.6], "LAK": [-20.3, -20.5, -21.7], "HSE06": [-19.6, -20.1, -21.0]}}], "ESR_pattern's_standard_deviation_mT": {"whole": {"r²SCAN": 450.2, "LAK": 483.9, "HSE06": 486.8}, "without_the_nucleus_that_adds_most": {"r²SCAN": 3.9, "LAK": 3.8, "HSE06": 3.8}}, "run_times": ["r²SCAN single point with spin, and hyperfine couplings, in VASP (153 atoms): 2,068 s on 16 vCPUs (AMD EPYC).", "LAK single point with spin, and hyperfine couplings, in VASP (153 atoms): 1,267 s on 16 vCPUs (AMD EPYC).", "HSE06 single point with spin, and hyperfine couplings, in VASP (153 atoms): 2,510 s on 32 vCPUs (Intel Xeon)."]}